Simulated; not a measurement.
{"formula": "La3Ni4Al7", "space_group": "C2/m", "property": "relaxed structure and formation energy", "method": {"name": "r²SCAN", "program": "dft", "known_error": "On alloys and other crystals with few anions or none in our tests, it missed measured formation enthalpies by 0.05 eV per atom and volumes by 1.5% on average. Its competing phases and elements may have used any of our builds. Put on one zero, their energies agreed within 0.13 meV per atom in nine of ten, but about one magnetic run in fifty ended in another state."}, "notes": ["A learned potential took the relaxation's first steps, and DFT finished it. No distortion of lower symmetry was looked for, except any that an order of spins or orbitals brings, so the crystal may be unstable against one.", "The hull is built from a list of measured and predicted phases of these elements, in the same method. Most of those were relaxed by a learned potential and then loosely by DFT, which in a few left the potential's cell as it was.", "In our tests the cohesive energies of 22 transition metals missed by 0.4 eV per atom on average, and a compound carries its elements' errors in proportion.", "The states at the Fermi level are averaged over about 0.1 eV.", "A label such as La1 counts that element's sites, in the structure's order.", "The formation energy is relative to double hcp La, ferromagnetic fcc Ni and fcc Al.", "Our list of phases has no other structure of this formula, so none was compared."], "values": {"formation_energy_eV_per_atom": -0.512, "energy_above_hull_meV_per_atom": 117, "cohesive_energy_eV_per_atom": 4.48, "band_gap_eV": 0.0, "states_at_fermi_level_per_eV_per_atom": 0.49, "unenhanced_sommerfeld_coefficient_mJ_per_K2_per_mol_of_atoms": 1.15, "density_g_per_cm3": 5.46, "volume_Å3_per_atom": 18.27, "magnetic_order": "none", "dimensions_of_bonding": 3, "is_polar": false, "nearest_neighbours_Å": {"Ni–Al": 2.42, "La–Ni": 2.94}, "neighbours": {"La1": "6 Ni (2 at 2.94 and 4 at 3.25 Å), 10 Al (2 at 3.33 and 8 at 3.45 Å) and 2 La at 3.87 Å", "La2": "4 Ni (2 at 2.99 and 2 at 3.11 Å), 10 Al at 3.11 to 3.30 Å and 1 La at 3.87 Å [2 more Ni at 3.65 to 3.69 Å]", "Ni1": "6 Al at 2.52 to 2.67 Å and 3 La (1 at 2.94 and 2 at 3.11 Å)", "Ni2": "5 Al at 2.42 to 2.83 Å and 4 La (2 at 2.99 and 2 at 3.25 Å)", "Al1": "2 Ni at 2.67 Å, 6 Al (2 at 2.86 and 4 at 2.94 Å) and 4 La at 3.26 Å", "Al2": "3 Ni (2 at 2.49 and 1 at 2.61 Å), 3 Al (2 at 2.81 and 1 at 2.86 Å) and 4 La (1 at 3.13, 2 at 3.16 and 1 at 3.33 Å) [2 more Al at 3.25 Å]", "Al3": "4 Ni (2 at 2.52, 1 at 2.62 and 1 at 2.83 Å), 3 Al (1 at 2.71 and 2 at 3.08 Å) and 5 La (2 at 3.11, 1 at 3.16 and 2 at 3.45 Å)", "Al4": "3 Ni (1 at 2.42 and 2 at 2.59 Å), 5 Al (1 at 2.71, 2 at 2.81 and 2 at 2.94 Å) and 4 La (1 at 3.17, 1 at 3.30 and 2 at 3.45 Å)"}, "shortest_distances_of_other_pairs_Å": {"Ni–Ni": 3.94}, "lowest_mixture_of_other_formulas": [{"formula": "LaNiAl2", "space_group": "Cmcm", "share_of_atoms": 0.571, "formation_energy_eV_per_atom": -0.611, "structure_is_by_analogy": true}, {"formula": "LaNi2Al3", "space_group": "Cmcm", "share_of_atoms": 0.429, "formation_energy_eV_per_atom": -0.654, "structure_is_from": "the Materials Project"}], "energy_above_that_mixture_meV_per_atom": 117}, "structure": {"cell": {"a": 15.413, "b": 4.197, "c": 9.608, "beta": 124.59}, "sites": [["La", "2a", 0, 0, 0], ["La", "4i", 0.3043, 0, 0.3016], ["Ni", "4i", 0.1136, 0, 0.8374], ["Ni", "4i", 0.3373, 0, 0.7095], ["Al", "2c", 0, 0, 0.5], ["Al", "4i", 0.1527, 0, 0.4205], ["Al", "4i", 0.3177, 0, 0.9855], ["Al", "4i", 0.4944, 0, 0.7098]], "relaxed_in": "r²SCAN", "before_relaxation": {"source": "a guess, made by putting other elements into a known structure and scaling its cell", "space_group": "C2/m", "cell": {"a": 15.625, "b": 4.29, "c": 9.393, "beta": 124.12}, "sites": [["La", "2a", 0, 0, 0], ["La", "4i", 0.3089, 0, 0.3068], ["Ni", "4i", 0.1191, 0, 0.8446], ["Ni", "4i", 0.3425, 0, 0.7216], ["Al", "2c", 0, 0, 0.5], ["Al", "4i", 0.1569, 0, 0.4282], ["Al", "4i", 0.3197, 0, 0.9734], ["Al", "4i", 0.4964, 0, 0.7054]]}}, "notes_on_the_results": {"notes": ["No lower state came from starting with parallel or opposed spins."]}, "run_times": {"relaxation_and_ground_state": ["The learned potential PET-OMat, first guess at the structure, which DFT may not use (14 atoms): 9 s on 4 vCPUs (AMD EPYC).", "r²SCAN single point, 4 runs (14 atoms): from 14 s (144 k-points, light settings) to 17 s (40 k-points, spin-polarised) on 4 vCPUs (AMD EPYC), summing to 61 s.", "r²SCAN single point, 9 runs: from 8 s (14 atoms, 135 k-points, spin-polarised, light settings) to 20 s (28 atoms, 80 k-points, spin-polarised, light settings) on 16 vCPUs, summing to 1.9 min.", "r²SCAN relaxation (14 atoms, 144 k-points, 6 steps): 20 s on 16 vCPUs (AMD EPYC).", "r²SCAN single point with band energies (14 atoms, 200 k-points, bands at 270 k-points): 15 s on 16 vCPUs (AMD EPYC).", "Together these used 45 vCPU-minutes."]}}